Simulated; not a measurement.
{"formula": "Cs2PdBi2", "space_group": "Cmcm", "property": "electronic permittivity and Born charges", "method": {"name": "HSE06 perturbation theory, with the ions held, on the structure from r²SCAN+rVV10", "program": "dft", "known_error": "In our tests of HSE06 on 19 crystals without moments, the electronic permittivity was typically 2% from the measured one, and at worst 35% too low."}, "notes": ["The structure's stability wasn't tested in HSE06.", "The values leave out spin–orbit coupling."], "caution": "Some of these results are doubtful; see the notes after them.", "values": {"electronic_permittivity": null, "refractive_index": null, "principal_refractive_indices": null, "birefringence": null, "reflectance_below_the_gap": null, "electronic_polarisability_Å3_per_formula_unit": null, "electronic_permittivity_tensor": null, "born_charges_e": null}, "structure": {"cell": {"a": 7.584, "b": 15.172, "c": 6.929}, "sites": [["Cs", "4c", 0, 0.1933, 0.25], ["Cs", "4c", 0, 0.6081, 0.25], ["Pd", "4a", 0, 0, 0], ["Bi", "8g", 0.195, 0.8986, 0.25]], "relaxed_in": "r²SCAN+rVV10", "starting_structure": "a calculated one from the Materials Project"}, "ground_state": {"method": "r²SCAN+rVV10", "program": "dft", "energy_above_hull_meV_per_atom": 0, "magnetic_order": "none"}, "notes_on_the_results": {"notes": ["Those differ slightly, which adds to the error of any difference between the runs, and can by itself fail a check.", "The numbers that follow are only as calculated, and are too unsure to count as results. The response to a field didn't converge with the k-points of our usual mesh, and no finer one was run.", "Electronic permittivity ε∞, with the ions held: 7.93 along a, 6.84 along b and 10.18 along c, with a mean of 8.32. Well below the gap and above the vibrations, the mean gives a refractive index of 2.884, and the birefringence is 0.575.", "Born charges in e, as means over directions: Cs1 +1.31 (principal values +0.79, +1.46 and +1.67), Cs2 +1.41 (principal values +1.11, +1.34 and +1.80), Pd −0.40 (principal values −1.23, −0.67 and +0.69), Bi −1.16 (principal values −2.57, −0.79 and −0.12).", "Where the gap without exact exchange is narrow or closed, as it is here, HSE06's electronic permittivity can be far off.", "The remaining notes are on the crystal's structure and ground state.", "Spin–orbit coupling narrows the gap in r²SCAN+rVV10 little, if at all. In our tests on such compounds of Pb, Bi or Po, that gap was typically 20 to 30% narrower than HSE06's, which may itself be too wide."]}, "run_times": {"this_property": ["HSE06 single point (10 atoms, 24 k-points): 24 s on 16 vCPUs (AMD EPYC).", "HSE06 DFPT permittivity and Born charges with their ground state (10 atoms, 24 k-points): 24 min on 32 vCPUs (AMD EPYC).", "r²SCAN DFPT permittivity and Born charges with their ground state (10 atoms, 24 k-points): 1.7 min on 16 vCPUs (AMD EPYC).", "r²SCAN DFPT permittivity and Born charges with their ground state (10 atoms, 72 k-points, 270-point k-mesh for the density and further k-points of its own for the field's response): 94 s on 16 vCPUs (AMD EPYC).", "Together these used 14 vCPU-hours."]}}